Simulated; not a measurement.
{"formula": "TiFeCoSn", "space_group": "F-43m", "property": "magnetic moments under pressure", "method": {"name": "r²SCAN, from cells of slightly less and more volume with the shape and atoms relaxed, at 0 K", "program": "dft", "known_error": "In our tests of r²SCAN on three strongly magnetic metals, the net moment's fall with pressure was within 12% of the measured one in two of them, but three times too small in YFe₂, and in 29 crystals whose d ln m/d ln V was 1 or more, another meta-GGA found no magnetic order in half, and typically differed by a factor of two in the rest."}, "notes": ["The values leave out spin–orbit coupling.", "The remaining notes are on the crystal's structure and ground state.", "r²SCAN puts the magnetic metals Cr, Fe and Co too low in energy beside many of their compounds, so one that has been made can seem unstable, most of all where that element is among its competing phases.", "r²SCAN can give a metal moments that are too large, or that the real one lacks, and can choose the wrong order."], "caution": "The crystal's structure or ground state is in some doubt; see the notes after the results.", "values": {"log_moment_slope_with_log_volume": 2.04, "hydrostatic_bulk_modulus_GPa": 151}, "structure": {"cell": {"a": 6.079}, "sites": [["Ti", "4a", 0, 0, 0], ["Fe", "4c", 0.25, 0.25, 0.25], ["Co", "4d", 0.75, 0.75, 0.75], ["Sn", "4b", 0.5, 0.5, 0.5]], "relaxed_in": "r²SCAN", "starting_structure": "a calculated one from the Open Quantum Materials Database"}, "ground_state": {"method": "r²SCAN", "program": "dft", "energy_above_hull_meV_per_atom": 57, "magnetic_order": "antiferromagnetic"}, "notes_on_the_results": {"notes": ["With 2% less and more volume (steps of 0.02 in ln V), and the shape and atoms relaxed, in the same magnetic order, the pressure changes by +3.17 and −2.86 GPa, which is a bulk modulus of 151 GPa.", "The integral of the spin density's size, which is 0.89 μB per atom, changes by −4.07% when squeezed and by +4.09% when stretched, so d ln m/d ln V is 2.04.", "The remaining notes are on the crystal's structure and ground state.", "In its magnetic order, a distortion strains the crystal by up to 2.3%, which is averaged out in the structure that is given."]}, "run_times": {"this_property": ["r²SCAN relaxation in a fixed cell, 5 runs (8 atoms, 768 k-points, spin-polarised, 1 step): 20 to 30 s each on 16 vCPUs (AMD EPYC), summing to 1.9 min."]}}